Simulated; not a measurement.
{"formula": "Cu2GaCl6", "space_group": "P-1", "property": "band gap", "method": {"name": "HSE06, without phonons or spin–orbit coupling", "program": "dft", "known_error": "In our tests on 44 magnetic insulators of 3d metals, HSE06 missed the measured gap, mostly an edge of absorption, by 0.7 eV on average, and was usually too wide."}, "notes": ["Coordinates of k are in the reciprocal axes of the conventional cell.", "The remaining notes are on the crystal's structure and ground state.", "r²SCAN binds monovalent Cu in halides too weakly against divalent Cu and the metal, by 0.3 to 0.5 eV for each Cu atom in our tests against measurement. So it makes the real CuCl, CuBr and CuI unstable, and halides with less Cu too stable.", "r²SCAN+rVV10 can choose the wrong magnetic order, or give one to a crystal that really has none."], "caution": "The crystal's structure or ground state is in some doubt; see the notes after the results.", "values": {"band_gap_eV": 1.35, "gap_type": "indirect", "valence_top_at": "zone-boundary point k = (0.5, 0.5, 0)", "conduction_bottom_at": "zone-boundary point k = (0.5, 0, 0)", "least_direct_gap_eV": 1.38, "least_direct_gap_at": "zone-boundary point k = (0.5, 0.5, 0)", "sizes_of_the_largest_moments_within_atomic_spheres_μB": {"Cu": 0.45}}, "structure": {"cell": {"a": 5.891, "b": 9.021, "c": 9.026, "alpha": 83.65, "beta": 71.71, "gamma": 72.59}, "sites": [["Cu", "2i", 0.0858, 0.2765, 0.3266], ["Cu", "2i", 0.2285, 0.8151, 0.7891], ["Ga", "2i", 0.0072, 0.7318, 0.2395], ["Cl", "2i", 0.1362, 0.4638, 0.764], ["Cl", "2i", 0.1753, 0.1231, 0.1331], ["Cl", "2i", 0.1774, 0.7306, 0.4265], ["Cl", "2i", 0.3156, 0.0622, 0.7278], ["Cl", "2i", 0.3255, 0.7249, 0.031], ["Cl", "2i", 0.4166, 0.3229, 0.3638]], "relaxed_in": "r²SCAN+rVV10", "starting_structure": "a calculated one from the Alexandria database"}, "ground_state": {"method": "r²SCAN+rVV10", "program": "dft", "energy_above_hull_meV_per_atom": 20, "band_gap_eV": 0.54, "magnetic_order": "antiferromagnetic", "kind_of_order_is_decided_in_this_method": false}, "notes_on_the_results": {"notes": ["The remaining notes are on the crystal's structure and ground state.", "The crystal's relaxation began in space group C2/c with 18 atoms in the primitive cell, and didn't keep that symmetry.", "The magnetic order is undecided, since the lowest states are too close to rank with confidence."]}, "run_times": {"this_property": ["HSE06 single point with band energies (18 atoms, 18 k-points, bands at 6 k-points, spin-polarised): 75 s on 16 vCPUs (AMD EPYC)."]}}